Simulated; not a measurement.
{"material": "amorphous B₅₁Si₄₉ oxide", "nominal_atomic_percent": {"B": 18.58, "O": 63.57, "Si": 17.85}, "how_its_cells_were_made": "The learned potential PET-MAD-S 1.6 cooled 6 melts of about 97 atoms (starting temperature 4300 to 4500 K) at 120 K/ps, with its pressure corrected to DFT's, to 45% of their starting temperature, and then to 300 K in a few ps. VASP, in r²SCAN+rVV10 without spin, then relaxed each glass's atoms and volume at 0 K. Springs kept the hot anions from pairing. So fast a quench leaves more disorder than a real glass has, and the composition may really crystallise or unmix.", "cell": "Number 1 of 6. One cell's values scatter about the glass's.", "atoms_in_the_cell": {"B": 18, "O": 63, "Si": 18}, "structure": {"method": "A learned potential's quench, last relaxed in r²SCAN+rVV10 by our DFT code.", "cubic_cell_side_angstrom": 11.221, "positions_angstrom": {"B": [[4.01, 1.18, 10.49], [8.51, 3.46, 11.07], [1.67, 8.53, 1.59], [6.94, 2.47, 3.24], [1.8, 0.56, 7.04], [11.14, 3.85, 7.85], [2.89, 3.2, 9.33], [9.06, 4.01, 3.43], [8.34, 0.41, 0.56], [8.68, 5.69, 10.09], [7.44, 8.72, 4.79], [7.8, 5.4, 7.77], [7.89, 9.2, 7.33], [5.17, 7.82, 5.31], [10.38, 7.98, 1.64], [8.26, 8.83, 2.43], [1.26, 2.53, 2.74], [1.56, 2.39, 5.19]], "O": [[0.33, 1.07, 10.55], [8.29, 8.04, 7.96], [9.69, 2.78, 11.1], [3.28, 8.68, 9.54], [0.21, 2.74, 8.56], [4.15, 6.37, 8.64], [2.69, 5.44, 1.06], [4.42, 2.14, 6.57], [3.46, 11.15, 10.45], [5.42, 10.95, 5.56], [10.37, 3.79, 6.72], [10.03, 6.7, 1.95], [1.28, 1.48, 6.18], [2.87, 3.71, 8.06], [3.58, 2.06, 9.54], [2.41, 3.44, 5.45], [8.36, 8.85, 3.8], [7.28, 0.78, 1.34], [8.87, 7.02, 10.35], [7.28, 2.86, 10.98], [8.53, 4.83, 11.1], [0.89, 2.21, 4.01], [3.87, 0.96, 4.27], [1.95, 6.51, 10.1], [9.59, 4.81, 4.4], [2.1, 8.04, 2.8], [7.76, 10.36, 8.04], [6.22, 8.2, 4.51], [0.78, 5.2, 2.88], [2.22, 3.81, 10.33], [8.25, 5.41, 6.49], [3.9, 7.89, 4.81], [9.78, 0.7, 8.62], [5.27, 10.38, 2.8], [9.42, 8.93, 1.73], [9.63, 9.5, 9.7], [5.04, 9.39, 0.29], [2.41, 3.26, 2.52], [4.97, 1.55, 0.17], [3.32, 5.76, 3.48], [9.65, 4.13, 2.2], [6.49, 5.48, 8.09], [0.44, 5.03, 8.3], [6.55, 1.33, 3.88], [2.49, 9.27, 0.79], [5.42, 7.33, 6.55], [0.45, 2.14, 1.7], [0.2, 5.07, 0.33], [10.79, 7.5, 8.6], [1.15, 0.28, 8.19], [0.39, 8.34, 1.18], [6.2, 2.92, 2.15], [8.72, 5.24, 8.78], [4.5, 4.83, 6.43], [7.76, 9.23, 6.0], [9.61, 0.51, 1.06], [1.88, 7.19, 7.62], [2.98, 11.15, 6.74], [7.09, 8.8, 1.74], [4.68, 7.79, 2.29], [10.82, 6.33, 6.23], [8.01, 0.1, 10.5], [8.03, 3.15, 3.7]], "Si": [[3.56, 9.6, 10.86], [3.57, 3.53, 6.62], [2.35, 4.88, 2.54], [9.39, 8.0, 9.17], [10.66, 1.65, 0.55], [1.73, 5.19, 10.99], [0.05, 1.19, 8.96], [3.5, 7.38, 3.32], [2.83, 7.24, 8.96], [9.76, 5.1, 5.96], [5.35, 0.25, 3.97], [10.77, 5.27, 1.82], [6.36, 2.03, 0.8], [8.79, 10.79, 9.21], [5.51, 9.09, 1.82], [5.11, 5.99, 7.4], [0.39, 6.52, 7.64], [4.13, 0.69, 5.9]]}}, "density": {"method": "The volume that VASP's r²SCAN+rVV10 gave after the learned potential's quench.", "known_error": "It was 4% from the measured density (root mean square) in 45 oxide glasses and dense films.", "g_per_cm3": 2.01}, "thermal_conductivity": {"method": "Calculated by the harmonic theory of Allen and Feldman, in r²SCAN+rVV10 without spin, by our plane-wave PAW DFT code. That relaxed the cell's atoms again at its volume, to 0.003 eV/Å, and found its force constants by perturbation theory, at 500 eV and Γ. They were interpolated to 4×4×4 wavevectors, with the long-ranged forces of the Born charges. A mode's diffusivity sums its couplings to the others by the heat flux, and we gave that sum's delta function a Gaussian's standard deviation of 1.8 meV, which is four spacings of the lower half of the modes. The modes have Bose–Einstein statistics, and the structure is frozen at every temperature. Anharmonicity, the long free paths of sound waves, any electrons' heat and a film's interfaces are left out.", "known_error": "It usually reads low, and it failed its check on films. For about 55 bulk oxide glasses at room temperature, it gave a median 0.8 of the measured value, and 0.65 to 1.1 for eight in ten. About a quarter of those were measured as diffusivities, which we multiplied by our own heat capacities. For 19 oxide and nitride films the median was 0.8 too, but that range was 0.5 to 1.6, and it predicted the changes between one laboratory's films no better than assuming none. In–Zn and In–Ga–Zn oxides read 0.45 to 0.75, and no oxide of Hf or Zr could be checked. Other temperatures are nearly unchecked, and the cold values can be much lower still, as Si₃N₄'s was at 100 K.", "at_300_k_w_per_m_k": 0.651, "along_x_y_and_z_at_300_k_w_per_m_k": [0.638, 0.615, 0.7], "by_temperature_w_per_m_k": {"100 K": 0.312, "150 K": 0.431, "200 K": 0.522, "250 K": 0.593, "300 K": 0.651, "400 K": 0.738, "500 K": 0.799, "600 K": 0.843}}, "dielectric_response": {"method": "Perturbation theory in r²SCAN+rVV10 by our DFT code, on a shifted 2×2×2 mesh, with the ions' part from the harmonic modes at Γ. One soft mode can dominate that part in a cell.", "known_error": "These weren't themselves checked against measurements. In 356 oxide cells both constants were a median 2% above those of a method in VASP, whose static constant erred by about 25% against measured oxides. That one was 1.6 to 1.8 times too high for five of nine films with much La or Zr, and only 0.4 to 0.6 of the four highest measured constants, those of Nb₂O₅, SrTa₂O₆, LaLuO₃ and a bismuth borate.", "electronic_dielectric_constant": 2.11, "static_dielectric_constant": 3.48, "mean_born_charges_e": {"B": 2.28, "O": -1.56, "Si": 3.18}}, "run_times": ["r²SCAN+rVV10 relaxation, perturbation theory with a field and Allen–Feldman sums in our DFT code (99 atoms): 391 s on 16 vCPUs (AMD EPYC)."]}